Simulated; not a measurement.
{"material": "amorphous Ge₃₃Si₈S₃₀Se₂₉", "nominal_atomic_percent": {"Ge": 33.0, "S": 30.0, "Se": 29.0, "Si": 8.0}, "how_its_cells_were_made": "A learned potential (a NEP) cooled 6 melts of about 100 atoms (starting temperature 1200 K) at 0.7 K/ps, under 0.3 GPa, and another, PET-MAD, annealed them. VASP, in r²SCAN+rVV10 without spin, then relaxed each glass's atoms and volume at 0 K. The melts were cooled under a load, which was chosen to bring six trial glasses near their measured densities. So fast a quench leaves more disorder than a real glass has, and the composition may really crystallise or unmix.", "cells": 6, "density": {"method": "The volume that VASP's r²SCAN+rVV10 gave after the learned potential's quench.", "known_error": "It was about 4% under the measured density in 32 chalcogenide glasses and films.", "g_per_cm3": 3.67}, "thermal_conductivity": {"method": "Calculated by the harmonic theory of Allen and Feldman, in r²SCAN+rVV10 without spin, by our plane-wave PAW DFT code. That relaxed each cell's atoms again at its volume, to 0.003 eV/Å, and found its force constants by perturbation theory, at 300 eV and Γ. They were interpolated to 4×4×4 wavevectors, with the long-ranged forces of the Born charges. A mode's diffusivity sums its couplings to the others by the heat flux, and we gave that sum's delta function a Gaussian's standard deviation of 0.52 to 0.55 meV, which is four spacings of the lower half of the modes. The modes have Bose–Einstein statistics, and the structure is frozen at every temperature. Anharmonicity, the long free paths of sound waves, any electrons' heat and a film's interfaces are left out.", "known_error": "It usually reads low, and it failed its check on changes. For about 35 chalcogenide glasses and films at room temperature, it gave a median of about 0.75 of the measured value, and 0.6 to 1.15 for eight in ten. Most bulk selenides read about 0.7, as did Ge₂Sb₂Te₅, the best-measured film, while one laboratory's films and two Te-rich glasses mostly read high. It followed the changes among bulk Ge–Ga–Se glasses, but among like tellurides it did worse than assuming none. Other temperatures are unchecked, and many such glasses soften or crystallise below 600 K.", "numerical_tests": "In tests on about ten chalcogenide cells, another k-point moved the value at 300 K by up to 4%, and the recommended 500 eV by about 1% at most. Leaving out the Born charges' forces lowered it by 2 to 6%. VASP's force constants, with our own sum, gave 7% more in one cell. Twice the atoms moved GeSe₂'s by −1 ± 3%.", "cautions": ["Some of these results are doubtful; see the notes after them."], "at_300_k_w_per_m_k": 0.193, "its_standard_error_over_the_cells": 0.009, "by_cell_at_300_k_w_per_m_k": {"1": 0.21, "2": 0.173, "3": 0.211, "4": 0.176, "5": 0.221, "6": 0.169}, "thermal_diffusivity_at_300_k_mm2_per_s": 0.137, "by_temperature_w_per_m_k": {"100 K": 0.166, "150 K": 0.181, "200 K": 0.187, "250 K": 0.191, "300 K": 0.193, "400 K": 0.196, "500 K": 0.197, "600 K": 0.197}, "notes_on_the_results": {"cautions": ["In cells 4 and 5, some interpolated modes away from Γ are imaginary, and are left out."]}}, "minimum_thermal_conductivity": {"method": "Cahill and Pohl's formula, for comparison, with the speeds of sound from Voigt's averages of VASP's r²SCAN+rVV10 elastic constants. For those a learned potential proposed how the ions follow a strain.", "known_error": "It reads high. For about 35 chalcogenides, the value at 300 K was a median 1.3 times the measured one, and 1.1 to 2.1 for eight in ten. Such cells' Young's moduli average about 14% under the measured ones, so the speeds are probably a little low.", "longitudinal_and_transverse_speeds_km_per_s": [2.83, 1.56], "at_300_k_w_per_m_k": 0.36, "at_high_temperature_w_per_m_k": 0.37}, "thermodynamics": {"method": "Our harmonic sums over the same r²SCAN+rVV10 modes of our DFT code, at constant volume.", "known_error": "They weren't checked against measurements. They leave out anharmonicity, expansion, the glass transition and the configurational entropy.", "heat_capacity_j_per_g_k": {"100 K": 0.248, "150 K": 0.312, "200 K": 0.349, "250 K": 0.371, "300 K": 0.385, "400 K": 0.401, "500 K": 0.409, "600 K": 0.414}, "vibrational_entropy_at_300_k_j_per_k_and_mole_of_atoms": 34.5, "zero_point_energy_mev_per_atom": 36.4}, "vibrations": {"method": "Our sums over the same harmonic r²SCAN+rVV10 modes and Allen–Feldman diffusivities of our DFT code, with the cells pooled. A participation ratio is 1 where all atoms share a mode's energy equally.", "known_error": "They weren't checked against measurements. In four cells of various glasses, VASP's wavenumbers agreed within about 5 cm⁻¹ (root mean square). So small a cell describes the lowest band poorly, and overstates a localised mode's participation ratio.", "columns": ["per cent of the modes", "their mean diffusivity in mm²/s", "per cent of the conductivity at 300 K", "their mean participation ratio at Γ", "per cent of the infrared intensity at Γ, by the Born charges of every cell"], "by_wavenumber_per_cm": {"0 to 50": [9.8, 0.412, 32.5, 0.39, 0.9], "50 to 100": [20.1, 0.226, 36.3, 0.42, 3.7], "100 to 150": [16.7, 0.128, 16.7, 0.37, 6.2], "150 to 200": [12.0, 0.069, 6.3, 0.25, 9.1], "200 to 250": [10.8, 0.04, 3.2, 0.17, 9.6], "250 to 300": [9.6, 0.036, 2.4, 0.13, 14.1], "300 to 350": [6.6, 0.026, 1.1, 0.08, 10.7], "350 to 400": [5.8, 0.022, 0.8, 0.06, 12.4], "400 to 450": [2.5, 0.01, 0.1, 0.04, 6.0], "450 to 500": [2.3, 0.017, 0.2, 0.04, 11.5], "500 to 550": [2.6, 0.026, 0.3, 0.04, 11.0], "550 to 600": [1.0, 0.012, 0.1, 0.04, 3.5], "600 to 650": [0.2, 0.012, 0.0, 0.03, 1.3]}}, "dielectric_response": {"method": "Perturbation theory in r²SCAN+rVV10 by our DFT code, on one shifted k-point, with the ions' part from the harmonic modes at Γ. One soft mode can dominate that part in a cell, so these are medians over every cell.", "known_error": "These weren't checked against measurements, and defect levels in a quenched cell's gap can inflate them. In 99 chalcogenide cells the electronic constant was a median 6% above that of a method in VASP, and the static one 9%. In cells 1 and 5, the program warned that the k-points may be too few for this response.", "electronic_dielectric_constant": 7.0, "static_dielectric_constant": 13.0, "mean_born_charges_e": {"Ge": 2.19, "S": -1.71, "Se": -1.43, "Si": 2.58}}, "run_times": ["r²SCAN+rVV10 relaxation, perturbation theory with a field and Allen–Feldman sums in our DFT code, 6 runs (100 atoms): 678 to 835 s each on 16 vCPUs (AMD EPYC)."]}